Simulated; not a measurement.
{"material": "amorphous Sm₀.₇Sr₀.₃O₁.₃₅ on 4H-SiC", "family": "amorphous insulators on GaN and silicon carbide", "design": {"channel": "4H-SiC", "host": "Sm", "guest": "Sr", "share": 0.3, "nitrogen": 0}, "what": "one cell of amorphous Sm₀.₇Sr₀.₃O₁.₃₅", "formula": "Sm28Sr12O54", "method": "Quenched from the melt with the learned potential PET-MAD, which also gave the vibrations, and relaxed with its cell in r²SCAN (our DFT code). The gap with vibrations is from one snapshot, so its difference from the gap at rest is noisy. A gap is at Γ. It passes over one filled level for every 20 anions, and up to as many empty ones that are spread over fewer than ten atoms. The optical permittivity is from r²SCAN in VASP.", "check_against_measurements": {"summary": "Barriers for holes were compared with 18 photoemission values from three groups, mostly of simple oxides on GaN. A change of insulator within one group's values was 0.63 eV off, against 1.03 eV for predicting no change, but among the metal oxides alone it was hardly better than predicting no change. Barriers for electrons failed the same check (1.6 eV off, no better than no change), and oxynitrides, the interface's own dipole and the other properties are unchecked.", "properties": {"barrier for holes": {"bar": "missed, with an error in a change of 0.63 eV, where 0.5 was allowed and predicting no change gives 1.03", "least_change_taken_as_resolved": "0.65 eV"}}, "failed": {"barrier for electrons": "an error in a change of 1.63 eV, against a bar of 0.50 and 1.60 for predicting no change"}}, "known_limit": "Against 12 measured cases on GaN and SiC, ten of this method's conduction edges were within about 0.8 eV, as often high as low. MgO's was about 3 eV too low, and that of an oxide of Al and Ti 1.5 eV too high. So a change in the barrier for electrons between insulators was no better than predicting none. Where our DFT code holds a lanthanide's 4f shell in the core, it uses pslibrary's PAW files with an added f projector. That projector was set by agreement with VASP, so a repeat in VASP isn't wholly independent.", "caveats": ["The learned potential treated Sm as Y. DFT has Sm with its 4f shell in the core, so the edges leave out any 4f levels.", "By our own rule, a cell is partly crystallised if its cations' strongest Bragg peak is over half a perfect crystal's. Glassy ones have 0.15 to 0.4 of it, and some lie between.", "The hybrid's gaps of these glasses can miss those of real films by about 2 eV either way. Silica's is 9.9 eV against a measured 8.9 (Afanas'ev and Stesmans, 2000), and MgO's barriers on GaN are 2.3 eV for holes and 0.1 for electrons, against a measured 1.2 and 2.8 (Supardan and colleagues, 2019)."], "quench_ps": 13.8, "partly_crystallised": false, "density_g_cm3": 6.076, "optical_permittivity_zz": 3.683, "gap_ev": {"r2scan": 3.514, "hse06": 4.457, "dielectric_dependent_pbe0": 5.37, "dielectric_dependent_pbe0_with_vibrations": 5.261}, "cations": {"Sm": {"anions_around": 5.679, "median_bond_angstrom": 2.322}, "Sr": {"anions_around": 5.25, "median_bond_angstrom": 2.525}}, "largest_force_left_ev_angstrom": 0.06, "structure_from_learned_potential": {"lattice_angstrom": [[11.643, 0.0, 0.0], [0.0, 11.643, 0.0], [0.0, 0.0, 11.643]], "sites_fractional": [["O", 0.1377, 0.5748, 0.2417], ["Sm", 0.4193, 0.8054, 0.3568], ["Sr", 0.3817, 0.5748, 0.8141], ["O", 0.0817, 0.7951, 0.1954], ["Sm", 0.8017, 0.1456, 0.4136], ["Sm", 0.4697, 0.8499, 0.6977], ["O", 0.2177, 0.1403, 0.4541], ["O", 0.0825, 0.6259, 0.473], ["O", 0.1038, 0.2776, 0.1889], ["O", 0.2011, 0.4857, 0.0274], ["Sm", 0.2419, 0.0253, 0.6022], ["O", 0.5698, 0.7456, 0.8351], ["Sr", 0.1325, 0.9625, 0.321], ["O", 0.6135, 0.3851, 0.1616], ["Sr", 0.5629, 0.3869, 0.9143], ["Sm", 0.5002, 0.3389, 0.3307], ["Sm", 0.041, 0.4479, 0.1413], ["O", 0.825, 0.1793, 0.9117], ["Sm", 0.0773, 0.24, 0.37], ["O", 0.8729, 0.9817, 0.7871], ["Sr", 0.9581, 0.4562, 0.5535], ["Sm", 0.2059, 0.8537, 0.8493], ["O", 0.7336, 0.4883, 0.8502], ["O", 0.8195, 0.2749, 0.6627], ["O", 0.5808, 0.7337, 0.5841], ["Sr", 0.9015, 0.1234, 0.1366], ["O", 0.2704, 0.4156, 0.7483], ["O", 0.8986, 0.5498, 0.2261], ["Sr", 0.7594, 0.4516, 0.3419], ["O", 0.3381, 0.9744, 0.7796], ["Sm", 0.5018, 0.5702, 0.5212], ["O", 0.1469, 0.3834, 0.4776], ["O", 0.7962, 0.0061, 0.5518], ["O", 0.6025, 0.243, 0.7634], ["O", 0.9473, 0.449, 0.9858], ["O", 0.8379, 0.9358, 0.0873], ["O", 0.5708, 0.5274, 0.3592], ["O", 0.0926, 0.0291, 0.7112], ["Sr", 0.7246, 0.892, 0.9052], ["Sm", 0.2442, 0.5144, 0.3798], ["Sm", 0.2244, 0.6711, 0.0995], ["Sm", 0.7458, 0.1098, 0.7297], ["O", 0.3214, 0.8109, 0.9937], ["O", 0.9889, 0.4984, 0.7501], ["O", 0.3416, 0.6555, 0.4607], ["Sr", 0.6006, 0.1661, 0.1094], ["O", 0.0531, 0.2706, 0.8483], ["Sm", 0.6864, 0.6255, 0.7218], ["Sm", 0.5106, 0.5569, 0.1822], ["O", 0.3655, 0.8946, 0.5325], ["O", 0.5924, 0.9948, 0.7561], ["O", 0.7301, 0.0885, 0.2509], ["O", 0.5636, 0.9385, 0.0703], ["O", 0.1019, 0.7102, 0.9429], ["O", 0.5364, 0.4998, 0.6959], ["Sm", 0.4573, 0.1247, 0.7967], ["Sm", 0.0073, 0.0937, 0.8598], ["O", 0.8313, 0.7524, 0.6637], ["O", 0.0792, 0.7847, 0.7143], ["O", 0.3641, 0.4443, 0.2458], ["Sm", 0.7023, 0.8846, 0.2126], ["O", 0.3138, 0.7398, 0.7253], ["O", 0.4015, 0.4058, 0.4857], ["O", 0.334, 0.9464, 0.2814], ["Sr", 0.3622, 0.004, 0.0892], ["Sm", 0.9858, 0.8345, 0.0415], ["Sr", 0.3043, 0.3087, 0.1066], ["O", 0.112, 0.8943, 0.5077], ["Sr", 0.7802, 0.5733, 0.0451], ["O", 0.6379, 0.2633, 0.4475], ["O", 0.5886, 0.889, 0.3731], ["O", 0.3779, 0.1624, 0.6303], ["Sm", 0.5021, 0.7602, 0.0148], ["O", 0.9696, 0.0909, 0.3303], ["Sm", 0.9621, 0.9132, 0.6325], ["O", 0.8277, 0.7939, 0.3518], ["Sm", 0.9884, 0.6855, 0.3197], ["O", 0.7358, 0.5129, 0.5605], ["O", 0.8548, 0.7325, 0.9397], ["O", 0.6392, 0.708, 0.1387], ["O", 0.389, 0.7024, 0.1973], ["Sm", 0.2009, 0.7414, 0.5684], ["Sm", 0.6529, 0.3528, 0.6168], ["Sm", 0.8697, 0.353, 0.8398], ["Sm", 0.2827, 0.3167, 0.5922], ["O", 0.439, 0.1885, 0.2375], ["Sm", 0.1258, 0.4335, 0.8624], ["O", 0.0944, 0.9746, 0.9762], ["O", 0.9021, 0.3106, 0.4016], ["O", 0.4762, 0.562, 0.996], ["Sr", 0.4415, 0.0738, 0.411], ["Sm", 0.7235, 0.8314, 0.5], ["O", 0.4349, 0.1987, 0.9707], ["Sm", 0.9621, 0.6742, 0.8015]]}, "structure_after_r2scan": {"lattice_angstrom": [[11.808, 0.092, -0.075], [0.092, 12.026, -0.425], [-0.075, -0.425, 11.805]], "sites_fractional": [["O", 0.1279, 0.5739, 0.2314], ["Sm", 0.4169, 0.8048, 0.3624], ["Sr", 0.4022, 0.5701, 0.8111], ["O", 0.0723, 0.7939, 0.2016], ["Sm", 0.8037, 0.1495, 0.4297], ["Sm", 0.4689, 0.8479, 0.7041], ["O", 0.2008, 0.1398, 0.4631], ["O", 0.0789, 0.6238, 0.4647], ["O", 0.0989, 0.2799, 0.1716], ["O", 0.208, 0.4879, 0.0213], ["Sm", 0.2358, 0.0244, 0.6095], ["O", 0.5713, 0.7475, 0.8371], ["Sr", 0.1188, 0.957, 0.3378], ["O", 0.6148, 0.366, 0.1581], ["Sr", 0.5907, 0.37, 0.936], ["Sm", 0.5021, 0.3308, 0.3191], ["Sm", 0.0363, 0.4483, 0.12], ["O", 0.8363, 0.2057, 0.9149], ["Sm", 0.0763, 0.239, 0.3536], ["O", 0.8776, 0.9881, 0.8127], ["Sr", 0.9629, 0.4669, 0.537], ["Sm", 0.2057, 0.8575, 0.8518], ["O", 0.7397, 0.4877, 0.8385], ["O", 0.8225, 0.2621, 0.6509], ["O", 0.5807, 0.7341, 0.578], ["Sr", 0.8761, 0.1322, 0.1481], ["O", 0.2936, 0.4098, 0.7391], ["O", 0.8885, 0.5413, 0.2168], ["Sr", 0.7598, 0.4403, 0.3319], ["O", 0.34, 0.9787, 0.7819], ["Sm", 0.4981, 0.5703, 0.5126], ["O", 0.1458, 0.3843, 0.4659], ["O", 0.8003, 0.0079, 0.5654], ["O", 0.6068, 0.2463, 0.7628], ["O", 0.9578, 0.493, 0.9586], ["O", 0.8242, 0.9501, 0.086], ["O", 0.5766, 0.5189, 0.3532], ["O", 0.1014, 0.0104, 0.7424], ["Sr", 0.7254, 0.8902, 0.9006], ["Sm", 0.2389, 0.5092, 0.3683], ["Sm", 0.2165, 0.6744, 0.099], ["Sm", 0.7512, 0.1132, 0.7396], ["O", 0.319, 0.8118, 0.0008], ["O", 0.0043, 0.488, 0.7305], ["O", 0.3369, 0.6525, 0.4502], ["Sr", 0.583, 0.1441, 0.1101], ["O", 0.07, 0.2754, 0.8568], ["Sm", 0.6929, 0.6271, 0.7173], ["Sm", 0.5101, 0.5514, 0.178], ["O", 0.3518, 0.8833, 0.5399], ["O", 0.5968, 0.9973, 0.7642], ["O", 0.7177, 0.0934, 0.2624], ["O", 0.551, 0.9378, 0.0841], ["O", 0.0997, 0.7218, 0.9468], ["O", 0.5414, 0.5078, 0.6812], ["Sm", 0.4589, 0.1314, 0.7919], ["Sm", 0.0167, 0.1027, 0.8861], ["O", 0.8282, 0.7585, 0.6748], ["O", 0.0775, 0.7713, 0.7209], ["O", 0.3656, 0.4389, 0.2318], ["Sm", 0.6976, 0.8921, 0.2203], ["O", 0.3189, 0.7331, 0.7307], ["O", 0.3963, 0.4038, 0.4703], ["O", 0.3217, 0.9414, 0.2943], ["Sr", 0.3396, 0.9942, 0.108], ["Sm", 0.9829, 0.8505, 0.049], ["Sr", 0.3003, 0.3055, 0.0916], ["O", 0.1041, 0.8923, 0.5193], ["Sr", 0.777, 0.5879, 0.0364], ["O", 0.6363, 0.2652, 0.4459], ["O", 0.581, 0.903, 0.3847], ["O", 0.3835, 0.154, 0.6161], ["Sm", 0.5023, 0.7598, 0.0203], ["O", 0.9647, 0.0883, 0.3225], ["Sm", 0.9588, 0.9038, 0.6531], ["O", 0.8212, 0.8009, 0.3529], ["Sm", 0.9786, 0.6826, 0.3164], ["O", 0.7498, 0.5074, 0.5585], ["O", 0.8509, 0.7389, 0.9458], ["O", 0.6381, 0.7129, 0.1477], ["O", 0.3883, 0.6982, 0.1929], ["Sm", 0.2001, 0.7394, 0.5703], ["Sm", 0.6563, 0.3555, 0.6184], ["Sm", 0.8839, 0.3616, 0.8228], ["Sm", 0.2854, 0.3101, 0.575], ["O", 0.4222, 0.1754, 0.2321], ["Sm", 0.1452, 0.4349, 0.8471], ["O", 0.1048, 0.9836, 0.0009], ["O", 0.9011, 0.3087, 0.3935], ["O", 0.5057, 0.5527, 0.9875], ["Sr", 0.4385, 0.075, 0.4115], ["Sm", 0.7192, 0.8397, 0.5062], ["O", 0.4469, 0.2145, 0.9685], ["Sm", 0.9674, 0.6606, 0.8152]]}, "run_times": ["r²SCAN and HSE06 on the channel's crystal in our DFT code (8 atoms): 8 s on 16 vCPUs (Intel Xeon).", "melt, quench and vibrations of the glass with PET-MAD, 6 runs (94 atoms): 1,532 to 1,611 s each on 4 vCPUs (AMD EPYC).", "r²SCAN relaxation of the glass in our DFT code, 6 runs (94 atoms): 260 to 759 s each on 16 vCPUs (Intel Xeon).", "levels of the glass in our DFT code, once with HSE06 and twice with dielectric-dependent PBE0, 6 runs (94 atoms): 400 to 772 s each on 16 vCPUs (Intel Xeon).", "melt and quench of the insulator on the channel with PET-MAD, 10 runs (267 atoms): 1,070 to 1,434 s each on 16 vCPUs (AMD EPYC).", "r²SCAN relaxation of the stack in our DFT code, 10 runs (363 atoms): 288 to 901 s each on 16 vCPUs (Intel Xeon)."]}